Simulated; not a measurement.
{"formula": "TiTa5W6", "space_group": "Immm", "property": "optical response and colour of a metal", "method": {"name": "r²SCAN", "program": "dft", "known_error": "In our tests on 21 metals, its reflectance near 633 nm missed the measured one by 4 percentage points in the median, but by 19 to 28 in copper, TiN and AuAl₂, and in an earlier test by 38 in VN."}, "notes": ["The spectrum is that of independent particles, without local fields or spin–orbit coupling. The free electrons' damping isn't calculated, but taken as 0.1 eV. The transitions between bands are smeared by 0.1 eV, and their lifetimes, which would smooth peaks and dips, are left out.", "A reflectance is a flat surface's at normal incidence, and the colour is that of its mirror reflection in daylight. They and ε are means over polarisations. The film is free-standing and has that mean ε, and the sunlight is AM1.5G. The sphere is far smaller than the wavelength, and a value for a range is a mean over photon energy.", "The lowest plasmon is taken as the first energy at which ε₁ rises through zero with an ε₂ under 2, or under 5 if that zero is sharp. The strongest peak of energy loss can lie far higher. Over 8 eV ε₁ often grazes zero, so the plasmon can be many eV wide, and another zero could have counted. Its energy hasn't been tested against measurement."], "values": {"unscreened_plasma_energy_of_free_electrons_eV": 7.0, "least_unscreened_plasma_energy_over_polarisations_eV": 6.61, "polarisation_of_plasmon_and_onset": "along b", "lowest_plasmon_eV": 23.92, "interband_onset_eV": null, "reflectance_percent": {"450 nm": 48, "550 nm": 46, "633 nm": 51, "650 nm": 53}, "permittivity_at_633_nm": {"ε1": -2.1, "ε2": 14}, "interband_ε2": {"0.5 eV": 40, "0.75 eV": 18, "1 eV": 18, "1.25 eV": 19, "1.5 eV": 20, "2 eV": 14, "3 eV": 17, "5 eV": 22}, "plasmonic_quality_−ε1/ε2_at_633_nm": 0.15, "colour_CIELAB": {"L*": 74, "a*": 3, "b*": -1, "C*": 3}, "sunlight_absorbed_by_an_opaque_piece_percent": 35, "daylight_through_a_10_nm_film_percent": 29, "width_of_hyperbolic_range_eV": 0.0, "absorption_of_a_small_sphere_in_water_um2_per_um3": {"400 to 700 nm": 14, "700 to 1350 nm": 4.8}, "mean_interband_ε2_from_800_to_2500_nm": 20}, "structure": {"cell": {"a": 4.55, "b": 6.441, "c": 13.647}, "sites": [["Ti", "2a", 0, 0, 0], ["Ta", "2d", 0.5, 0, 0.5], ["Ta", "4i", 0, 0, 0.3331], ["Ta", "4j", 0.5, 0, 0.165], ["W", "4h", 0, 0.2501, 0.5], ["W", "8l", 0, 0.25, 0.1665]], "relaxed_in": "r²SCAN", "starting_structure": "a calculated one from the Alexandria database"}, "ground_state": {"method": "r²SCAN", "program": "dft", "energy_above_hull_meV_per_atom": 42, "magnetic_order": "none"}, "notes_on_the_results": {"notes": ["The free electrons' plasma energy is 7.00 eV (6.8 along a, 7.6 along b and 6.6 along c). The plasmon is given for light polarised along b, where the crystal conducts best. That polarisation's ε₁ first rises through zero at 2.07 eV, but with an ε₂ of 15 that is too damped to count as a plasmon. The lowest zero that is sharp, or has little loss, is the plasmon at 23.92 eV.", "Up to 8 eV, the mean ε₂ of the transitions between bands has local peaks of 17 at 2.8 eV and 22 at 5.0 eV. For light polarised along b, the ε₂ of the transitions between bands is already over 1 at 0.3 eV, the lowest energy that is looked at, so no onset is given. A clear window, in which it stays under 1 just above the plasmon, is looked for only where the plasmon lies under 5 eV.", "Between 0.5 and 5 eV, a small sphere of it in water absorbs with its most prominent peak at 4.04 eV, where its cross-section for each volume is 26 μm² per μm³ and ε is 2.9 + 14i. The sphere's plasmon needs ε₁ near −3.5 and a small ε₂."]}, "run_times": {"this_property": ["r²SCAN single point with independent-particle optics (12 atoms, 320 k-points, 160-point k-mesh for the optics, 204 bands, k·p interpolation between the k-points): 4.0 min on 4 vCPUs (AMD EPYC)."]}}